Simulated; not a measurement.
{"series": "A molecule breaks one of a surface atom's bonds (the etchant: Br₂; the proton's relay: none; the atom's end groups: Br; the atom's bonds to the solid: 3; the kind of bond: one to the solid)", "what_changes": "the surface and its site, and where an atom has unlike bonds the one that breaks", "about": "These values are gathered from the members' own records, and the series may have further members that aren't given here. A pair of members is compared in the methods that have both. The methods disagree on it if two put it in opposite orders, each by more than any stated margin, and it's otherwise too close to tell if one is within that margin. Signs are counted likewise. A percentage is null where the mean size is within the margin. Agreement between methods doesn't show that they're right.", "quantities": [{"quantity": "the barrier from the lowest earlier minimum on the surface to the saddle, in eV", "methods_and_checks": [{"for": ["Ge(100)-(2×1), with one Br on each dimer atom; site 1; (*Ge)₂(*GeBr)GeBr; bond to *Ge (a back bond)", "Ge(100)-(2×1), with one H on each dimer atom; site 1; (*Ge)₂(*GeH)GeBr; bond to *Ge (a back bond)", "Ge(100)-(2×1), with one H on each dimer atom; site 1; (*Ge)₂(*GeH)GeBr; bond to *GeH (a dimer bond)", "Ge(111), with one Br on each top Ge atom; site 1; (*Ge)₃GeBr; bond to *Ge (a back bond)", "Si(100)-(2×1), with one H on each dimer atom; site 1; (*Si)₂(*SiH)SiBr; bond to *Si (a back bond)", "Si(110), with one H on each top Si atom; site 1; (*Si)(*SiH)₂SiBr; bond to *Si (a back bond)", "Si(110), with one H on each top Si atom; site 1; (*Si)(*SiH)₂SiBr; bond to *SiH (a chain bond)", "Si(111), with one H on each top Si atom; site 1; (*Si)₃SiBr; bond to *Si (a back bond)"], "about": "Plane-wave PAW DFT on slabs in VASP 6.6.1, with no zero-point terms. A learned potential proposed the structures, r²SCAN+rVV10 converged them, and any other method is a single point on those. Where 17 saddles from the same search were set against experiments, mostly for small molecules on silicon and metals, r²SCAN+rVV10's energy from the gas was off by 0.38 eV on average (70% of their mean size), and too low in 16. Against seven measured activation energies of eliminations from silanes, halodisilanes and germanes in the gas, r²SCAN+rVV10 with zero-point terms was off by 0.18 eV on average (8%), and missed our mark on the changes between like reactions (0.28 eV off, or about 100% of their mean size). On those molecules ωB97M-V (7%) and CCSD(T) (5%) met our marks. The highest step of one atom's removal didn't predict the measured activation energies of eight whole etches of Si and SiO₂, and missed our mark. Three of those, all by halogens or their atoms, had a stage for which no path to a stable product was found, and the other five were off by 0.8 eV on average (about 80%). These checks, and any counts of repeated searches, are from calculations in our DFT code, another code. The quickest 26 of 28 steps that were searched afresh in both codes had the same sort of outcome, though in one a search found only a part of the path. Their r²SCAN+rVV10 barriers and other energies differed by a mean 0.018 eV (under 2%), and by at most 0.05 eV but for two reaction energies (0.13 and 0.28 eV), whose searches probably found different products. The other 2 weren't compared. RPBE has no dispersion term, so can put a state that dispersion binds, as it does a large adsorbed molecule, far too high. The methods' agreement is therefore also counted without it."}, {"for": ["Ge(100)-(2×1), with one Br on each dimer atom; site 1; (*Ge)₂(*GeBr)GeBr; bond to *GeBr (a dimer bond)", "Si(100)-(2×1), with one H on each dimer atom; site 1; (*Si)₂(*SiH)SiBr; bond to *SiH (a dimer bond)"], "about": "Plane-wave PAW DFT on slabs in VASP 6.6.1, with no zero-point terms. A learned potential proposed the structures, r²SCAN+rVV10 converged them, and any other method is a single point on those. Where 17 saddles from the same search were set against experiments, mostly for small molecules on silicon and metals, r²SCAN+rVV10's energy from the gas was off by 0.38 eV on average (70% of their mean size), and too low in 16. Against seven measured activation energies of eliminations from silanes, halodisilanes and germanes in the gas, r²SCAN+rVV10 with zero-point terms was off by 0.18 eV on average (8%), and missed our mark on the changes between like reactions (0.28 eV off, or about 100% of their mean size). On those molecules ωB97M-V (7%) and CCSD(T) (5%) met our marks. The highest step of one atom's removal didn't predict the measured activation energies of eight whole etches of Si and SiO₂, and missed our mark. Three of those, all by halogens or their atoms, had a stage for which no path to a stable product was found, and the other five were off by 0.8 eV on average (about 80%). These checks, and any counts of repeated searches, are from calculations in our DFT code, another code. The quickest 26 of 28 steps that were searched afresh in both codes had the same sort of outcome, though in one a search found only a part of the path. Their r²SCAN+rVV10 barriers and other energies differed by a mean 0.018 eV (under 2%), and by at most 0.05 eV but for two reaction energies (0.13 and 0.28 eV), whose searches probably found different products. The other 2 weren't compared. RPBE has no dispersion term, so can put a state that dispersion binds, as it does a large adsorbed molecule, far too high. The methods' agreement is therefore also counted without it. A value “on a cluster” is a hybrid's on the slab, corrected to the named method on a cluster that is cut from it, and so isn't independent of that hybrid's."}], "members": [{"member": "Ge(100)-(2×1), with one Br on each dimer atom; site 1; (*Ge)₂(*GeBr)GeBr; bond to *Ge (a back bond)", "note": "No path was found. A search for the etchant's first reaction there has a record of its own."}, {"member": "Ge(100)-(2×1), with one Br on each dimer atom; site 1; (*Ge)₂(*GeBr)GeBr; bond to *GeBr (a dimer bond)", "note": "Its own record lists a doubt.", "r²SCAN+rVV10": 0.61, "HSE06-D3(BJ)": 0.7, "rev-vdW-DF2": 0.47, "RPBE": 1.53, "ωB97M-V on a cluster": 0.9}, {"member": "Ge(100)-(2×1), with one H on each dimer atom; site 1; (*Ge)₂(*GeH)GeBr; bond to *Ge (a back bond)", "note": "No path was found. A search for the etchant's first reaction there has a record of its own."}, {"member": "Ge(100)-(2×1), with one H on each dimer atom; site 1; (*Ge)₂(*GeH)GeBr; bond to *GeH (a dimer bond)", "note": "No path was found. A search for the etchant's first reaction there has a record of its own."}, {"member": "Ge(111), with one Br on each top Ge atom; site 1; (*Ge)₃GeBr; bond to *Ge (a back bond)", "note": "No path was found. A search for the etchant's first reaction there has a record of its own."}, {"member": "Si(100)-(2×1), with one H on each dimer atom; site 1; (*Si)₂(*SiH)SiBr; bond to *Si (a back bond)", "note": "No path was found. A search for the etchant's first reaction there has a record of its own."}, {"member": "Si(100)-(2×1), with one H on each dimer atom; site 1; (*Si)₂(*SiH)SiBr; bond to *SiH (a dimer bond)", "note": "Its own record lists a doubt. A search for the etchant's first reaction there has a record of its own. Its path was found by leading the etchant in along one line, and a free one may react elsewhere first. Its molecule's second half binds only later, and may well land elsewhere.", "r²SCAN+rVV10": 0.46, "HSE06-D3(BJ)": 0.59, "rev-vdW-DF2": 0.37, "RPBE": 0.61, "ωB97M-V on a cluster": 0.9}, {"member": "Si(110), with one H on each top Si atom; site 1; (*Si)(*SiH)₂SiBr; bond to *Si (a back bond)", "note": "No path was found."}, {"member": "Si(110), with one H on each top Si atom; site 1; (*Si)(*SiH)₂SiBr; bond to *SiH (a chain bond)", "note": "No path was found. A search for the etchant's first reaction there has a record of its own. In its product one of the etchant's halogens bridges two atoms."}, {"member": "Si(111), with one H on each top Si atom; site 1; (*Si)₃SiBr; bond to *Si (a back bond)", "note": "Its own record lists a doubt. In its product one of the etchant's halogens bridges two atoms.", "r²SCAN+rVV10": 1.37, "HSE06-D3(BJ)": 1.45, "rev-vdW-DF2": 1.32, "RPBE": 1.83}], "agreement": {"margin": 0.03, "all methods but RPBE and ωB97M-V on a cluster": {"on_each_member's_sign": {"agree": 3, "disagree": 0}, "on_each_pair's_order": {"agree": 3, "disagree": 0}}, "all methods": {"on_each_member's_sign": {"agree": 3, "disagree": 0}, "on_each_pair's_order": {"agree": 2, "disagree": 0, "too_close_to_tell": 1}}, "HSE06-D3(BJ) against r²SCAN+rVV10": {"on_each_member's_sign": {"agree": 3, "disagree": 0}, "on_each_pair's_order": {"agree": 3, "disagree": 0}, "mean_difference": 0.1, "mean_absolute_difference_as_percent_of_the_mean_size": 12.3, "mean_absolute_difference_in_changes_between_members_as_percent_of_their_mean_size": 5.5}, "rev-vdW-DF2 against r²SCAN+rVV10": {"on_each_member's_sign": {"agree": 3, "disagree": 0}, "on_each_pair's_order": {"agree": 3, "disagree": 0}, "mean_difference": -0.0933, "mean_absolute_difference_as_percent_of_the_mean_size": 11.5, "mean_absolute_difference_in_changes_between_members_as_percent_of_their_mean_size": 9.9}, "RPBE against r²SCAN+rVV10": {"on_each_member's_sign": {"agree": 3, "disagree": 0}, "on_each_pair's_order": {"agree": 3, "disagree": 0}, "mean_difference": 0.51, "mean_absolute_difference_as_percent_of_the_mean_size": 62.7, "mean_absolute_difference_in_changes_between_members_as_percent_of_their_mean_size": 84.6}, "ωB97M-V on a cluster against r²SCAN+rVV10": {"on_each_member's_sign": {"agree": 2, "disagree": 0}, "on_each_pair's_order": {"agree": 0, "disagree": 0, "too_close_to_tell": 1}, "mean_difference": 0.365, "mean_absolute_difference_as_percent_of_the_mean_size": 68.2, "mean_absolute_difference_in_changes_between_members_as_percent_of_their_mean_size": 100.0}}}, {"quantity": "the largest rise on the whole way from the reactants to the products, any desorption included, in eV", "methods_and_checks": [{"for": ["Ge(100)-(2×1), with one Br on each dimer atom; site 1; (*Ge)₂(*GeBr)GeBr; bond to *Ge (a back bond)", "Ge(100)-(2×1), with one H on each dimer atom; site 1; (*Ge)₂(*GeH)GeBr; bond to *Ge (a back bond)", "Ge(100)-(2×1), with one H on each dimer atom; site 1; (*Ge)₂(*GeH)GeBr; bond to *GeH (a dimer bond)", "Ge(111), with one Br on each top Ge atom; site 1; (*Ge)₃GeBr; bond to *Ge (a back bond)", "Si(100)-(2×1), with one H on each dimer atom; site 1; (*Si)₂(*SiH)SiBr; bond to *Si (a back bond)", "Si(110), with one H on each top Si atom; site 1; (*Si)(*SiH)₂SiBr; bond to *Si (a back bond)", "Si(110), with one H on each top Si atom; site 1; (*Si)(*SiH)₂SiBr; bond to *SiH (a chain bond)", "Si(111), with one H on each top Si atom; site 1; (*Si)₃SiBr; bond to *Si (a back bond)"], "about": "Plane-wave PAW DFT on slabs in VASP 6.6.1, with no zero-point terms. A learned potential proposed the structures, r²SCAN+rVV10 converged them, and any other method is a single point on those. Where 17 saddles from the same search were set against experiments, mostly for small molecules on silicon and metals, r²SCAN+rVV10's energy from the gas was off by 0.38 eV on average (70% of their mean size), and too low in 16. Against seven measured activation energies of eliminations from silanes, halodisilanes and germanes in the gas, r²SCAN+rVV10 with zero-point terms was off by 0.18 eV on average (8%), and missed our mark on the changes between like reactions (0.28 eV off, or about 100% of their mean size). On those molecules ωB97M-V (7%) and CCSD(T) (5%) met our marks. The highest step of one atom's removal didn't predict the measured activation energies of eight whole etches of Si and SiO₂, and missed our mark. Three of those, all by halogens or their atoms, had a stage for which no path to a stable product was found, and the other five were off by 0.8 eV on average (about 80%). These checks, and any counts of repeated searches, are from calculations in our DFT code, another code. The quickest 26 of 28 steps that were searched afresh in both codes had the same sort of outcome, though in one a search found only a part of the path. Their r²SCAN+rVV10 barriers and other energies differed by a mean 0.018 eV (under 2%), and by at most 0.05 eV but for two reaction energies (0.13 and 0.28 eV), whose searches probably found different products. The other 2 weren't compared. RPBE has no dispersion term, so can put a state that dispersion binds, as it does a large adsorbed molecule, far too high. The methods' agreement is therefore also counted without it."}, {"for": ["Ge(100)-(2×1), with one Br on each dimer atom; site 1; (*Ge)₂(*GeBr)GeBr; bond to *GeBr (a dimer bond)", "Si(100)-(2×1), with one H on each dimer atom; site 1; (*Si)₂(*SiH)SiBr; bond to *SiH (a dimer bond)"], "about": "Plane-wave PAW DFT on slabs in VASP 6.6.1, with no zero-point terms. A learned potential proposed the structures, r²SCAN+rVV10 converged them, and any other method is a single point on those. Where 17 saddles from the same search were set against experiments, mostly for small molecules on silicon and metals, r²SCAN+rVV10's energy from the gas was off by 0.38 eV on average (70% of their mean size), and too low in 16. Against seven measured activation energies of eliminations from silanes, halodisilanes and germanes in the gas, r²SCAN+rVV10 with zero-point terms was off by 0.18 eV on average (8%), and missed our mark on the changes between like reactions (0.28 eV off, or about 100% of their mean size). On those molecules ωB97M-V (7%) and CCSD(T) (5%) met our marks. The highest step of one atom's removal didn't predict the measured activation energies of eight whole etches of Si and SiO₂, and missed our mark. Three of those, all by halogens or their atoms, had a stage for which no path to a stable product was found, and the other five were off by 0.8 eV on average (about 80%). These checks, and any counts of repeated searches, are from calculations in our DFT code, another code. The quickest 26 of 28 steps that were searched afresh in both codes had the same sort of outcome, though in one a search found only a part of the path. Their r²SCAN+rVV10 barriers and other energies differed by a mean 0.018 eV (under 2%), and by at most 0.05 eV but for two reaction energies (0.13 and 0.28 eV), whose searches probably found different products. The other 2 weren't compared. RPBE has no dispersion term, so can put a state that dispersion binds, as it does a large adsorbed molecule, far too high. The methods' agreement is therefore also counted without it. A value “on a cluster” is a hybrid's on the slab, corrected to the named method on a cluster that is cut from it, and so isn't independent of that hybrid's."}], "members": [{"member": "Ge(100)-(2×1), with one Br on each dimer atom; site 1; (*Ge)₂(*GeBr)GeBr; bond to *Ge (a back bond)", "note": "No path was found. A search for the etchant's first reaction there has a record of its own."}, {"member": "Ge(100)-(2×1), with one Br on each dimer atom; site 1; (*Ge)₂(*GeBr)GeBr; bond to *GeBr (a dimer bond)", "note": "Its own record lists a doubt.", "r²SCAN+rVV10": 0.61, "HSE06-D3(BJ)": 0.7, "rev-vdW-DF2": 0.47, "RPBE": 1.66, "ωB97M-V on a cluster": 0.9}, {"member": "Ge(100)-(2×1), with one H on each dimer atom; site 1; (*Ge)₂(*GeH)GeBr; bond to *Ge (a back bond)", "note": "No path was found. A search for the etchant's first reaction there has a record of its own."}, {"member": "Ge(100)-(2×1), with one H on each dimer atom; site 1; (*Ge)₂(*GeH)GeBr; bond to *GeH (a dimer bond)", "note": "No path was found. A search for the etchant's first reaction there has a record of its own."}, {"member": "Ge(111), with one Br on each top Ge atom; site 1; (*Ge)₃GeBr; bond to *Ge (a back bond)", "note": "No path was found. A search for the etchant's first reaction there has a record of its own."}, {"member": "Si(100)-(2×1), with one H on each dimer atom; site 1; (*Si)₂(*SiH)SiBr; bond to *Si (a back bond)", "note": "No path was found. A search for the etchant's first reaction there has a record of its own."}, {"member": "Si(100)-(2×1), with one H on each dimer atom; site 1; (*Si)₂(*SiH)SiBr; bond to *SiH (a dimer bond)", "note": "Its own record lists a doubt. A search for the etchant's first reaction there has a record of its own. Its path was found by leading the etchant in along one line, and a free one may react elsewhere first. Its molecule's second half binds only later, and may well land elsewhere.", "r²SCAN+rVV10": 0.46, "HSE06-D3(BJ)": 0.59, "rev-vdW-DF2": 0.37, "RPBE": 0.7, "ωB97M-V on a cluster": 0.9}, {"member": "Si(110), with one H on each top Si atom; site 1; (*Si)(*SiH)₂SiBr; bond to *Si (a back bond)", "note": "No path was found."}, {"member": "Si(110), with one H on each top Si atom; site 1; (*Si)(*SiH)₂SiBr; bond to *SiH (a chain bond)", "note": "No path was found. A search for the etchant's first reaction there has a record of its own. In its product one of the etchant's halogens bridges two atoms."}, {"member": "Si(111), with one H on each top Si atom; site 1; (*Si)₃SiBr; bond to *Si (a back bond)", "note": "Its own record lists a doubt. In its product one of the etchant's halogens bridges two atoms.", "r²SCAN+rVV10": 1.37, "HSE06-D3(BJ)": 1.45, "rev-vdW-DF2": 1.32, "RPBE": 1.94}], "agreement": {"margin": 0.03, "all methods but RPBE and ωB97M-V on a cluster": {"on_each_member's_sign": {"agree": 3, "disagree": 0}, "on_each_pair's_order": {"agree": 3, "disagree": 0}}, "all methods": {"on_each_member's_sign": {"agree": 3, "disagree": 0}, "on_each_pair's_order": {"agree": 2, "disagree": 0, "too_close_to_tell": 1}}, "HSE06-D3(BJ) against r²SCAN+rVV10": {"on_each_member's_sign": {"agree": 3, "disagree": 0}, "on_each_pair's_order": {"agree": 3, "disagree": 0}, "mean_difference": 0.1, "mean_absolute_difference_as_percent_of_the_mean_size": 12.3, "mean_absolute_difference_in_changes_between_members_as_percent_of_their_mean_size": 5.5}, "rev-vdW-DF2 against r²SCAN+rVV10": {"on_each_member's_sign": {"agree": 3, "disagree": 0}, "on_each_pair's_order": {"agree": 3, "disagree": 0}, "mean_difference": -0.0933, "mean_absolute_difference_as_percent_of_the_mean_size": 11.5, "mean_absolute_difference_in_changes_between_members_as_percent_of_their_mean_size": 9.9}, "RPBE against r²SCAN+rVV10": {"on_each_member's_sign": {"agree": 3, "disagree": 0}, "on_each_pair's_order": {"agree": 3, "disagree": 0}, "mean_difference": 0.62, "mean_absolute_difference_as_percent_of_the_mean_size": 76.2, "mean_absolute_difference_in_changes_between_members_as_percent_of_their_mean_size": 89.0}, "ωB97M-V on a cluster against r²SCAN+rVV10": {"on_each_member's_sign": {"agree": 2, "disagree": 0}, "on_each_pair's_order": {"agree": 0, "disagree": 0, "too_close_to_tell": 1}, "mean_difference": 0.365, "mean_absolute_difference_as_percent_of_the_mean_size": 68.2, "mean_absolute_difference_in_changes_between_members_as_percent_of_their_mean_size": 100.0}}}, {"quantity": "the saddle's energy from the gas, in eV", "methods_and_checks": [{"for": ["Ge(100)-(2×1), with one Br on each dimer atom; site 1; (*Ge)₂(*GeBr)GeBr; bond to *Ge (a back bond)", "Ge(100)-(2×1), with one H on each dimer atom; site 1; (*Ge)₂(*GeH)GeBr; bond to *Ge (a back bond)", "Ge(100)-(2×1), with one H on each dimer atom; site 1; (*Ge)₂(*GeH)GeBr; bond to *GeH (a dimer bond)", "Ge(111), with one Br on each top Ge atom; site 1; (*Ge)₃GeBr; bond to *Ge (a back bond)", "Si(100)-(2×1), with one H on each dimer atom; site 1; (*Si)₂(*SiH)SiBr; bond to *Si (a back bond)", "Si(110), with one H on each top Si atom; site 1; (*Si)(*SiH)₂SiBr; bond to *Si (a back bond)", "Si(110), with one H on each top Si atom; site 1; (*Si)(*SiH)₂SiBr; bond to *SiH (a chain bond)", "Si(111), with one H on each top Si atom; site 1; (*Si)₃SiBr; bond to *Si (a back bond)"], "about": "Plane-wave PAW DFT on slabs in VASP 6.6.1, with no zero-point terms. A learned potential proposed the structures, r²SCAN+rVV10 converged them, and any other method is a single point on those. Where 17 saddles from the same search were set against experiments, mostly for small molecules on silicon and metals, r²SCAN+rVV10's energy from the gas was off by 0.38 eV on average (70% of their mean size), and too low in 16. Against seven measured activation energies of eliminations from silanes, halodisilanes and germanes in the gas, r²SCAN+rVV10 with zero-point terms was off by 0.18 eV on average (8%), and missed our mark on the changes between like reactions (0.28 eV off, or about 100% of their mean size). On those molecules ωB97M-V (7%) and CCSD(T) (5%) met our marks. The highest step of one atom's removal didn't predict the measured activation energies of eight whole etches of Si and SiO₂, and missed our mark. Three of those, all by halogens or their atoms, had a stage for which no path to a stable product was found, and the other five were off by 0.8 eV on average (about 80%). These checks, and any counts of repeated searches, are from calculations in our DFT code, another code. The quickest 26 of 28 steps that were searched afresh in both codes had the same sort of outcome, though in one a search found only a part of the path. Their r²SCAN+rVV10 barriers and other energies differed by a mean 0.018 eV (under 2%), and by at most 0.05 eV but for two reaction energies (0.13 and 0.28 eV), whose searches probably found different products. The other 2 weren't compared. RPBE has no dispersion term, so can put a state that dispersion binds, as it does a large adsorbed molecule, far too high. The methods' agreement is therefore also counted without it."}, {"for": ["Ge(100)-(2×1), with one Br on each dimer atom; site 1; (*Ge)₂(*GeBr)GeBr; bond to *GeBr (a dimer bond)", "Si(100)-(2×1), with one H on each dimer atom; site 1; (*Si)₂(*SiH)SiBr; bond to *SiH (a dimer bond)"], "about": "Plane-wave PAW DFT on slabs in VASP 6.6.1, with no zero-point terms. A learned potential proposed the structures, r²SCAN+rVV10 converged them, and any other method is a single point on those. Where 17 saddles from the same search were set against experiments, mostly for small molecules on silicon and metals, r²SCAN+rVV10's energy from the gas was off by 0.38 eV on average (70% of their mean size), and too low in 16. Against seven measured activation energies of eliminations from silanes, halodisilanes and germanes in the gas, r²SCAN+rVV10 with zero-point terms was off by 0.18 eV on average (8%), and missed our mark on the changes between like reactions (0.28 eV off, or about 100% of their mean size). On those molecules ωB97M-V (7%) and CCSD(T) (5%) met our marks. The highest step of one atom's removal didn't predict the measured activation energies of eight whole etches of Si and SiO₂, and missed our mark. Three of those, all by halogens or their atoms, had a stage for which no path to a stable product was found, and the other five were off by 0.8 eV on average (about 80%). These checks, and any counts of repeated searches, are from calculations in our DFT code, another code. The quickest 26 of 28 steps that were searched afresh in both codes had the same sort of outcome, though in one a search found only a part of the path. Their r²SCAN+rVV10 barriers and other energies differed by a mean 0.018 eV (under 2%), and by at most 0.05 eV but for two reaction energies (0.13 and 0.28 eV), whose searches probably found different products. The other 2 weren't compared. RPBE has no dispersion term, so can put a state that dispersion binds, as it does a large adsorbed molecule, far too high. The methods' agreement is therefore also counted without it. A value “on a cluster” is a hybrid's on the slab, corrected to the named method on a cluster that is cut from it, and so isn't independent of that hybrid's."}], "members": [{"member": "Ge(100)-(2×1), with one Br on each dimer atom; site 1; (*Ge)₂(*GeBr)GeBr; bond to *Ge (a back bond)", "note": "No path was found. A search for the etchant's first reaction there has a record of its own."}, {"member": "Ge(100)-(2×1), with one Br on each dimer atom; site 1; (*Ge)₂(*GeBr)GeBr; bond to *GeBr (a dimer bond)", "note": "Its own record lists a doubt.", "r²SCAN+rVV10": 0.35, "HSE06-D3(BJ)": 0.4, "rev-vdW-DF2": 0.2, "RPBE": 1.66, "ωB97M-V on a cluster": 0.68}, {"member": "Ge(100)-(2×1), with one H on each dimer atom; site 1; (*Ge)₂(*GeH)GeBr; bond to *Ge (a back bond)", "note": "No path was found. A search for the etchant's first reaction there has a record of its own."}, {"member": "Ge(100)-(2×1), with one H on each dimer atom; site 1; (*Ge)₂(*GeH)GeBr; bond to *GeH (a dimer bond)", "note": "No path was found. A search for the etchant's first reaction there has a record of its own."}, {"member": "Ge(111), with one Br on each top Ge atom; site 1; (*Ge)₃GeBr; bond to *Ge (a back bond)", "note": "No path was found. A search for the etchant's first reaction there has a record of its own."}, {"member": "Si(100)-(2×1), with one H on each dimer atom; site 1; (*Si)₂(*SiH)SiBr; bond to *Si (a back bond)", "note": "No path was found. A search for the etchant's first reaction there has a record of its own."}, {"member": "Si(100)-(2×1), with one H on each dimer atom; site 1; (*Si)₂(*SiH)SiBr; bond to *SiH (a dimer bond)", "note": "Its own record lists a doubt. A search for the etchant's first reaction there has a record of its own. Its path was found by leading the etchant in along one line, and a free one may react elsewhere first. Its molecule's second half binds only later, and may well land elsewhere.", "r²SCAN+rVV10": 0.09, "HSE06-D3(BJ)": 0.14, "rev-vdW-DF2": -0.06, "RPBE": 0.7, "ωB97M-V on a cluster": 0.5}, {"member": "Si(110), with one H on each top Si atom; site 1; (*Si)(*SiH)₂SiBr; bond to *Si (a back bond)", "note": "No path was found."}, {"member": "Si(110), with one H on each top Si atom; site 1; (*Si)(*SiH)₂SiBr; bond to *SiH (a chain bond)", "note": "No path was found. A search for the etchant's first reaction there has a record of its own. In its product one of the etchant's halogens bridges two atoms."}, {"member": "Si(111), with one H on each top Si atom; site 1; (*Si)₃SiBr; bond to *Si (a back bond)", "note": "Its own record lists a doubt. In its product one of the etchant's halogens bridges two atoms.", "r²SCAN+rVV10": 1.08, "HSE06-D3(BJ)": 1.1, "rev-vdW-DF2": 0.97, "RPBE": 1.91}], "agreement": {"margin": 0.03, "all methods but RPBE and ωB97M-V on a cluster": {"on_each_member's_sign": {"agree": 2, "disagree": 1}, "on_each_pair's_order": {"agree": 3, "disagree": 0}}, "all methods": {"on_each_member's_sign": {"agree": 2, "disagree": 1}, "on_each_pair's_order": {"agree": 3, "disagree": 0}}, "HSE06-D3(BJ) against r²SCAN+rVV10": {"on_each_member's_sign": {"agree": 3, "disagree": 0}, "on_each_pair's_order": {"agree": 3, "disagree": 0}, "mean_difference": 0.04, "mean_absolute_difference_as_percent_of_the_mean_size": 7.9, "mean_absolute_difference_in_changes_between_members_as_percent_of_their_mean_size": 3.0}, "rev-vdW-DF2 against r²SCAN+rVV10": {"on_each_member's_sign": {"agree": 2, "disagree": 1}, "on_each_pair's_order": {"agree": 3, "disagree": 0}, "mean_difference": -0.137, "mean_absolute_difference_as_percent_of_the_mean_size": 27.0, "mean_absolute_difference_in_changes_between_members_as_percent_of_their_mean_size": 4.0}, "RPBE against r²SCAN+rVV10": {"on_each_member's_sign": {"agree": 3, "disagree": 0}, "on_each_pair's_order": {"agree": 3, "disagree": 0}, "mean_difference": 0.917, "mean_absolute_difference_as_percent_of_the_mean_size": 180.9, "mean_absolute_difference_in_changes_between_members_as_percent_of_their_mean_size": 70.7}, "ωB97M-V on a cluster against r²SCAN+rVV10": {"on_each_member's_sign": {"agree": 2, "disagree": 0}, "on_each_pair's_order": {"agree": 1, "disagree": 0}, "mean_difference": 0.37, "mean_absolute_difference_as_percent_of_the_mean_size": 168.2, "mean_absolute_difference_in_changes_between_members_as_percent_of_their_mean_size": 30.8}}}, {"quantity": "the adsorption energy, in eV", "methods_and_checks": [{"for": ["Ge(100)-(2×1), with one Br on each dimer atom; site 1; (*Ge)₂(*GeBr)GeBr; bond to *Ge (a back bond)", "Ge(100)-(2×1), with one H on each dimer atom; site 1; (*Ge)₂(*GeH)GeBr; bond to *GeH (a dimer bond)", "Si(100)-(2×1), with one H on each dimer atom; site 1; (*Si)₂(*SiH)SiBr; bond to *Si (a back bond)", "Si(110), with one H on each top Si atom; site 1; (*Si)(*SiH)₂SiBr; bond to *SiH (a chain bond)", "Si(111), with one H on each top Si atom; site 1; (*Si)₃SiBr; bond to *Si (a back bond)"], "about": "Plane-wave PAW DFT on slabs in VASP 6.6.1, with no zero-point terms. A learned potential proposed the structures, r²SCAN+rVV10 converged them, and any other method is a single point on those. Where 17 saddles from the same search were set against experiments, mostly for small molecules on silicon and metals, r²SCAN+rVV10's energy from the gas was off by 0.38 eV on average (70% of their mean size), and too low in 16. Against seven measured activation energies of eliminations from silanes, halodisilanes and germanes in the gas, r²SCAN+rVV10 with zero-point terms was off by 0.18 eV on average (8%), and missed our mark on the changes between like reactions (0.28 eV off, or about 100% of their mean size). On those molecules ωB97M-V (7%) and CCSD(T) (5%) met our marks. The highest step of one atom's removal didn't predict the measured activation energies of eight whole etches of Si and SiO₂, and missed our mark. Three of those, all by halogens or their atoms, had a stage for which no path to a stable product was found, and the other five were off by 0.8 eV on average (about 80%). These checks, and any counts of repeated searches, are from calculations in our DFT code, another code. The quickest 26 of 28 steps that were searched afresh in both codes had the same sort of outcome, though in one a search found only a part of the path. Their r²SCAN+rVV10 barriers and other energies differed by a mean 0.018 eV (under 2%), and by at most 0.05 eV but for two reaction energies (0.13 and 0.28 eV), whose searches probably found different products. The other 2 weren't compared. RPBE has no dispersion term, so can put a state that dispersion binds, as it does a large adsorbed molecule, far too high. The methods' agreement is therefore also counted without it."}, {"for": ["Ge(100)-(2×1), with one Br on each dimer atom; site 1; (*Ge)₂(*GeBr)GeBr; bond to *GeBr (a dimer bond)", "Si(100)-(2×1), with one H on each dimer atom; site 1; (*Si)₂(*SiH)SiBr; bond to *SiH (a dimer bond)"], "about": "Plane-wave PAW DFT on slabs in VASP 6.6.1, with no zero-point terms. A learned potential proposed the structures, r²SCAN+rVV10 converged them, and any other method is a single point on those. Where 17 saddles from the same search were set against experiments, mostly for small molecules on silicon and metals, r²SCAN+rVV10's energy from the gas was off by 0.38 eV on average (70% of their mean size), and too low in 16. Against seven measured activation energies of eliminations from silanes, halodisilanes and germanes in the gas, r²SCAN+rVV10 with zero-point terms was off by 0.18 eV on average (8%), and missed our mark on the changes between like reactions (0.28 eV off, or about 100% of their mean size). On those molecules ωB97M-V (7%) and CCSD(T) (5%) met our marks. The highest step of one atom's removal didn't predict the measured activation energies of eight whole etches of Si and SiO₂, and missed our mark. Three of those, all by halogens or their atoms, had a stage for which no path to a stable product was found, and the other five were off by 0.8 eV on average (about 80%). These checks, and any counts of repeated searches, are from calculations in our DFT code, another code. The quickest 26 of 28 steps that were searched afresh in both codes had the same sort of outcome, though in one a search found only a part of the path. Their r²SCAN+rVV10 barriers and other energies differed by a mean 0.018 eV (under 2%), and by at most 0.05 eV but for two reaction energies (0.13 and 0.28 eV), whose searches probably found different products. The other 2 weren't compared. RPBE has no dispersion term, so can put a state that dispersion binds, as it does a large adsorbed molecule, far too high. The methods' agreement is therefore also counted without it. A value “on a cluster” is a hybrid's on the slab, corrected to the named method on a cluster that is cut from it, and so isn't independent of that hybrid's."}], "members": [{"member": "Ge(100)-(2×1), with one Br on each dimer atom; site 1; (*Ge)₂(*GeBr)GeBr; bond to *Ge (a back bond)", "note": "Its own record lists a doubt. A search for the etchant's first reaction there has a record of its own.", "r²SCAN+rVV10": -0.23, "HSE06-D3(BJ)": -0.27, "rev-vdW-DF2": -0.22, "RPBE": 0.13}, {"member": "Ge(100)-(2×1), with one Br on each dimer atom; site 1; (*Ge)₂(*GeBr)GeBr; bond to *GeBr (a dimer bond)", "note": "Its own record lists a doubt.", "r²SCAN+rVV10": -0.26, "HSE06-D3(BJ)": -0.3, "rev-vdW-DF2": -0.27, "RPBE": 0.12, "ωB97M-V on a cluster": -0.22}, {"member": "Ge(100)-(2×1), with one H on each dimer atom; site 1; (*Ge)₂(*GeH)GeBr; bond to *GeH (a dimer bond)", "note": "Its own record lists a doubt. A search for the etchant's first reaction there has a record of its own.", "r²SCAN+rVV10": -0.43, "HSE06-D3(BJ)": -0.49, "rev-vdW-DF2": -0.5, "RPBE": 0.03}, {"member": "Si(100)-(2×1), with one H on each dimer atom; site 1; (*Si)₂(*SiH)SiBr; bond to *Si (a back bond)", "note": "Its own record lists a doubt. A search for the etchant's first reaction there has a record of its own.", "r²SCAN+rVV10": -0.37, "HSE06-D3(BJ)": -0.44, "rev-vdW-DF2": -0.42, "RPBE": 0.09}, {"member": "Si(100)-(2×1), with one H on each dimer atom; site 1; (*Si)₂(*SiH)SiBr; bond to *SiH (a dimer bond)", "note": "Its own record lists a doubt. A search for the etchant's first reaction there has a record of its own.", "r²SCAN+rVV10": -0.37, "HSE06-D3(BJ)": -0.44, "rev-vdW-DF2": -0.43, "RPBE": 0.09, "ωB97M-V on a cluster": -0.41}, {"member": "Si(110), with one H on each top Si atom; site 1; (*Si)(*SiH)₂SiBr; bond to *SiH (a chain bond)", "note": "Its own record lists a doubt. A search for the etchant's first reaction there has a record of its own. In its product one of the etchant's halogens bridges two atoms.", "r²SCAN+rVV10": -0.33, "HSE06-D3(BJ)": -0.36, "rev-vdW-DF2": -0.38, "RPBE": 0.0}, {"member": "Si(111), with one H on each top Si atom; site 1; (*Si)₃SiBr; bond to *Si (a back bond)", "note": "Its own record lists a doubt. In its product one of the etchant's halogens bridges two atoms.", "r²SCAN+rVV10": -0.29, "HSE06-D3(BJ)": -0.36, "rev-vdW-DF2": -0.35, "RPBE": 0.08}], "agreement": {"margin": 0.03, "all methods but RPBE and ωB97M-V on a cluster": {"on_each_member's_sign": {"agree": 7, "disagree": 0}, "on_each_pair's_order": {"agree": 17, "disagree": 0, "too_close_to_tell": 4}}, "all methods": {"on_each_member's_sign": {"agree": 0, "disagree": 5, "too_close_to_tell": 2}, "on_each_pair's_order": {"agree": 10, "disagree": 2, "too_close_to_tell": 9}}, "HSE06-D3(BJ) against r²SCAN+rVV10": {"on_each_member's_sign": {"agree": 7, "disagree": 0}, "on_each_pair's_order": {"agree": 17, "disagree": 0, "too_close_to_tell": 4}, "mean_difference": -0.0543, "mean_absolute_difference_as_percent_of_the_mean_size": 16.7, "mean_absolute_difference_in_changes_between_members_as_percent_of_their_mean_size": 23.3}, "rev-vdW-DF2 against r²SCAN+rVV10": {"on_each_member's_sign": {"agree": 7, "disagree": 0}, "on_each_pair's_order": {"agree": 17, "disagree": 0, "too_close_to_tell": 4}, "mean_difference": -0.0414, "mean_absolute_difference_as_percent_of_the_mean_size": 13.6, "mean_absolute_difference_in_changes_between_members_as_percent_of_their_mean_size": 38.9}, "RPBE against r²SCAN+rVV10": {"on_each_member's_sign": {"agree": 0, "disagree": 5, "too_close_to_tell": 2}, "on_each_pair's_order": {"agree": 11, "disagree": 2, "too_close_to_tell": 8}, "mean_difference": 0.403, "mean_absolute_difference_as_percent_of_the_mean_size": 123.7, "mean_absolute_difference_in_changes_between_members_as_percent_of_their_mean_size": 75.6}, "ωB97M-V on a cluster against r²SCAN+rVV10": {"on_each_member's_sign": {"agree": 2, "disagree": 0}, "on_each_pair's_order": {"agree": 1, "disagree": 0}, "mean_difference": 0.0, "mean_absolute_difference_as_percent_of_the_mean_size": 12.7, "mean_absolute_difference_in_changes_between_members_as_percent_of_their_mean_size": 72.7}}}, {"quantity": "the reaction energy, in eV", "methods_and_checks": [{"for": ["Ge(100)-(2×1), with one Br on each dimer atom; site 1; (*Ge)₂(*GeBr)GeBr; bond to *Ge (a back bond)", "Ge(100)-(2×1), with one H on each dimer atom; site 1; (*Ge)₂(*GeH)GeBr; bond to *Ge (a back bond)", "Ge(100)-(2×1), with one H on each dimer atom; site 1; (*Ge)₂(*GeH)GeBr; bond to *GeH (a dimer bond)", "Ge(111), with one Br on each top Ge atom; site 1; (*Ge)₃GeBr; bond to *Ge (a back bond)", "Si(100)-(2×1), with one H on each dimer atom; site 1; (*Si)₂(*SiH)SiBr; bond to *Si (a back bond)", "Si(110), with one H on each top Si atom; site 1; (*Si)(*SiH)₂SiBr; bond to *Si (a back bond)", "Si(110), with one H on each top Si atom; site 1; (*Si)(*SiH)₂SiBr; bond to *SiH (a chain bond)", "Si(111), with one H on each top Si atom; site 1; (*Si)₃SiBr; bond to *Si (a back bond)"], "about": "Plane-wave PAW DFT on slabs in VASP 6.6.1, with no zero-point terms. A learned potential proposed the structures, r²SCAN+rVV10 converged them, and any other method is a single point on those. Where 17 saddles from the same search were set against experiments, mostly for small molecules on silicon and metals, r²SCAN+rVV10's energy from the gas was off by 0.38 eV on average (70% of their mean size), and too low in 16. Against seven measured activation energies of eliminations from silanes, halodisilanes and germanes in the gas, r²SCAN+rVV10 with zero-point terms was off by 0.18 eV on average (8%), and missed our mark on the changes between like reactions (0.28 eV off, or about 100% of their mean size). On those molecules ωB97M-V (7%) and CCSD(T) (5%) met our marks. The highest step of one atom's removal didn't predict the measured activation energies of eight whole etches of Si and SiO₂, and missed our mark. Three of those, all by halogens or their atoms, had a stage for which no path to a stable product was found, and the other five were off by 0.8 eV on average (about 80%). These checks, and any counts of repeated searches, are from calculations in our DFT code, another code. The quickest 26 of 28 steps that were searched afresh in both codes had the same sort of outcome, though in one a search found only a part of the path. Their r²SCAN+rVV10 barriers and other energies differed by a mean 0.018 eV (under 2%), and by at most 0.05 eV but for two reaction energies (0.13 and 0.28 eV), whose searches probably found different products. The other 2 weren't compared. RPBE has no dispersion term, so can put a state that dispersion binds, as it does a large adsorbed molecule, far too high. The methods' agreement is therefore also counted without it."}, {"for": ["Ge(100)-(2×1), with one Br on each dimer atom; site 1; (*Ge)₂(*GeBr)GeBr; bond to *GeBr (a dimer bond)", "Si(100)-(2×1), with one H on each dimer atom; site 1; (*Si)₂(*SiH)SiBr; bond to *SiH (a dimer bond)"], "about": "Plane-wave PAW DFT on slabs in VASP 6.6.1, with no zero-point terms. A learned potential proposed the structures, r²SCAN+rVV10 converged them, and any other method is a single point on those. Where 17 saddles from the same search were set against experiments, mostly for small molecules on silicon and metals, r²SCAN+rVV10's energy from the gas was off by 0.38 eV on average (70% of their mean size), and too low in 16. Against seven measured activation energies of eliminations from silanes, halodisilanes and germanes in the gas, r²SCAN+rVV10 with zero-point terms was off by 0.18 eV on average (8%), and missed our mark on the changes between like reactions (0.28 eV off, or about 100% of their mean size). On those molecules ωB97M-V (7%) and CCSD(T) (5%) met our marks. The highest step of one atom's removal didn't predict the measured activation energies of eight whole etches of Si and SiO₂, and missed our mark. Three of those, all by halogens or their atoms, had a stage for which no path to a stable product was found, and the other five were off by 0.8 eV on average (about 80%). These checks, and any counts of repeated searches, are from calculations in our DFT code, another code. The quickest 26 of 28 steps that were searched afresh in both codes had the same sort of outcome, though in one a search found only a part of the path. Their r²SCAN+rVV10 barriers and other energies differed by a mean 0.018 eV (under 2%), and by at most 0.05 eV but for two reaction energies (0.13 and 0.28 eV), whose searches probably found different products. The other 2 weren't compared. RPBE has no dispersion term, so can put a state that dispersion binds, as it does a large adsorbed molecule, far too high. The methods' agreement is therefore also counted without it. A value “on a cluster” is a hybrid's on the slab, corrected to the named method on a cluster that is cut from it, and so isn't independent of that hybrid's."}], "members": [{"member": "Ge(100)-(2×1), with one Br on each dimer atom; site 1; (*Ge)₂(*GeBr)GeBr; bond to *Ge (a back bond)", "note": "Its own record lists a doubt. A search for the etchant's first reaction there has a record of its own.", "r²SCAN+rVV10": -0.52, "HSE06-D3(BJ)": -0.54, "rev-vdW-DF2": -0.63, "RPBE": 1.04}, {"member": "Ge(100)-(2×1), with one Br on each dimer atom; site 1; (*Ge)₂(*GeBr)GeBr; bond to *GeBr (a dimer bond)", "note": "Its own record lists a doubt.", "r²SCAN+rVV10": -0.5, "HSE06-D3(BJ)": -0.55, "rev-vdW-DF2": -0.63, "RPBE": 1.1, "ωB97M-V on a cluster": -0.45}, {"member": "Ge(100)-(2×1), with one H on each dimer atom; site 1; (*Ge)₂(*GeH)GeBr; bond to *Ge (a back bond)", "note": "Its own record lists a doubt. A search for the etchant's first reaction there has a record of its own.", "r²SCAN+rVV10": -1.08, "HSE06-D3(BJ)": -1.07, "rev-vdW-DF2": -1.12, "RPBE": -0.07}, {"member": "Ge(100)-(2×1), with one H on each dimer atom; site 1; (*Ge)₂(*GeH)GeBr; bond to *GeH (a dimer bond)", "note": "Its own record lists a doubt. A search for the etchant's first reaction there has a record of its own.", "r²SCAN+rVV10": -2.25, "HSE06-D3(BJ)": -2.36, "rev-vdW-DF2": -2.09, "RPBE": -1.1}, {"member": "Ge(111), with one Br on each top Ge atom; site 1; (*Ge)₃GeBr; bond to *Ge (a back bond)", "note": "Other bonds changed too, so its value isn't this step's. A search for the etchant's first reaction there has a record of its own."}, {"member": "Si(100)-(2×1), with one H on each dimer atom; site 1; (*Si)₂(*SiH)SiBr; bond to *Si (a back bond)", "note": "Its own record lists a doubt. A search for the etchant's first reaction there has a record of its own.", "r²SCAN+rVV10": -0.86, "HSE06-D3(BJ)": -0.92, "rev-vdW-DF2": -0.88, "RPBE": 0.27}, {"member": "Si(100)-(2×1), with one H on each dimer atom; site 1; (*Si)₂(*SiH)SiBr; bond to *SiH (a dimer bond)", "note": "Its own record lists a doubt. A search for the etchant's first reaction there has a record of its own.", "r²SCAN+rVV10": -2.39, "HSE06-D3(BJ)": -2.54, "rev-vdW-DF2": -2.23, "RPBE": -1.16, "ωB97M-V on a cluster": -2.61}, {"member": "Si(110), with one H on each top Si atom; site 1; (*Si)(*SiH)₂SiBr; bond to *Si (a back bond)", "note": "Its own record lists a doubt.", "r²SCAN+rVV10": -1.34, "HSE06-D3(BJ)": -1.37, "rev-vdW-DF2": -1.29, "RPBE": -0.51}, {"member": "Si(110), with one H on each top Si atom; site 1; (*Si)(*SiH)₂SiBr; bond to *SiH (a chain bond)", "note": "Its own record lists a doubt. A search for the etchant's first reaction there has a record of its own. It's to the lowest product found.", "r²SCAN+rVV10": -0.65, "HSE06-D3(BJ)": -0.82, "rev-vdW-DF2": -0.59, "RPBE": 0.46}, {"member": "Si(111), with one H on each top Si atom; site 1; (*Si)₃SiBr; bond to *Si (a back bond)", "note": "Other bonds changed too, so its value isn't this step's. In its product one of the etchant's halogens bridges two atoms."}], "agreement": {"margin": 0.03, "all methods but RPBE and ωB97M-V on a cluster": {"on_each_member's_sign": {"agree": 8, "disagree": 0}, "on_each_pair's_order": {"agree": 25, "disagree": 2, "too_close_to_tell": 1}}, "all methods": {"on_each_member's_sign": {"agree": 4, "disagree": 4}, "on_each_pair's_order": {"agree": 25, "disagree": 2, "too_close_to_tell": 1}}, "HSE06-D3(BJ) against r²SCAN+rVV10": {"on_each_member's_sign": {"agree": 8, "disagree": 0}, "on_each_pair's_order": {"agree": 27, "disagree": 0, "too_close_to_tell": 1}, "mean_difference": -0.0725, "mean_absolute_difference_as_percent_of_the_mean_size": 6.3, "mean_absolute_difference_in_changes_between_members_as_percent_of_their_mean_size": 8.9}, "rev-vdW-DF2 against r²SCAN+rVV10": {"on_each_member's_sign": {"agree": 8, "disagree": 0}, "on_each_pair's_order": {"agree": 25, "disagree": 2, "too_close_to_tell": 1}, "mean_difference": 0.0163, "mean_absolute_difference_as_percent_of_the_mean_size": 7.6, "mean_absolute_difference_in_changes_between_members_as_percent_of_their_mean_size": 15.5}, "RPBE against r²SCAN+rVV10": {"on_each_member's_sign": {"agree": 4, "disagree": 4}, "on_each_pair's_order": {"agree": 27, "disagree": 0, "too_close_to_tell": 1}, "mean_difference": 1.2, "mean_absolute_difference_as_percent_of_the_mean_size": 100.3, "mean_absolute_difference_in_changes_between_members_as_percent_of_their_mean_size": 35.3}, "ωB97M-V on a cluster against r²SCAN+rVV10": {"on_each_member's_sign": {"agree": 2, "disagree": 0}, "on_each_pair's_order": {"agree": 1, "disagree": 0}, "mean_difference": -0.085, "mean_absolute_difference_as_percent_of_the_mean_size": 9.3, "mean_absolute_difference_in_changes_between_members_as_percent_of_their_mean_size": 14.3}}}]}